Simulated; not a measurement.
{"formula": "Y6FeSe2", "space_group": "P-62m", "property": "Bader charges", "method": {"name": "r²SCAN, with Bader's analysis of the density", "program": "our DFT code", "known_error": "In our tests on over 100 crystals, our DFT code's and VASP's mean charges of an element differed by 0.01 e in the median, and by about 0.3 e at most, in perchlorates, where our DFT code's match a calculation with all the electrons."}, "notes": ["A Bader charge is not an oxidation state: in a salt it's usually smaller, and in an alloy it also counts how the atoms share the space.", "Our own script averages the atoms' charges, and gives any maximum of the density on a bond between two like atoms of a non-metal or metalloid to those atoms.", "Electrons between the atoms, as in an electride, count as an atom's unless the density has a maximum there.", "The remaining notes are on the crystal's structure and ground state.", "r²SCAN can give a metal moments that are too large, or that the real one lacks, and can choose the wrong order."], "structure": {"cell": {"a": 8.066, "c": 4.002}, "sites": [["Y", "3f", 0.4061, 0, 0], ["Y", "3g", 0.756, 0, 0.5], ["Fe", "1a", 0, 0, 0], ["Se", "2d", "1/3", "2/3", 0.5]], "relaxed_in": "r²SCAN", "starting_structure": "a calculated one from the Open Quantum Materials Database"}, "values": {"mean_charges_e": {"Y": 1.05, "Fe": -2.86, "Se": -1.71}, "mean_basin_volumes_Å3": {"Y": 20.9, "Fe": 34.8, "Se": 32.5}}, "ground_state": {"method": "r²SCAN", "program": "our DFT code", "energy_above_hull_meV_per_atom": 153, "magnetic_order": "ferromagnetic"}, "run_times": {"this_property": ["Our DFT code, r²SCAN single point with Bader charges (9 atoms, 432 k-points, spin-polarised): 3.6 min on 4 vCPUs (Intel Xeon)."]}}